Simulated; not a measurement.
{"formula": "TiNbN2", "space_group": "P4/mmm", "property": "Raman spectrum", "method": {"name": "harmonic modes at Γ, from force constants by perturbation theory in r²SCAN", "program": "The DFT code, with our own scripts for the modes and their symmetries", "known_error": "In our tests on 8 metals, half of 23 measured Raman lines were met within 2.1%, but three were 13 to 15% off."}, "notes": ["The k-points can move a metal's low modes far: in our tests a denser mesh raised one by half in one metal, and made a large imaginary one real in another.", "Wavevectors q are in the reciprocal axes of the conventional cell."], "caution": "Some of these results are doubtful; see the notes after them.", "structure": {"cell": {"a": 3.066, "c": 4.324}, "sites": [["Ti", "1a", 0, 0, 0], ["Nb", "1d", 0.5, 0.5, 0.5], ["N", "1b", 0, 0, 0.5], ["N", "1c", 0.5, 0.5, 0]], "relaxed_in": "r²SCAN", "starting_structure": "an ordered model of a disordered alloy, made by putting other elements into a structure from the Materials Project or the Crystallography Open Database and relaxing it with the learned potential PET-OMat"}, "values": {"lines_allowed_by_symmetry": 0, "strongest_line_cm-1": null, "strongest_line_percent_of_area": null, "strongest_line_efficiency_1e-9_per_cm_per_sr": 0, "total_efficiency_1e-9_per_cm_per_sr": 0, "lines": [], "optical_modes_by_where_symmetry_allows_them": {"infrared": "3A2u + 3Eu"}}, "ground_state": {"method": "r²SCAN", "program": "dft", "energy_above_hull_meV_per_atom": 119, "magnetic_order": "none"}, "notes_on_the_results": {"notes": ["There is no first-order Raman line. Weaker scattering by pairs of phonons isn't calculated.", "Its harmonic spectrum, by frozen waves, has a mode of 160i cm⁻¹ at q = (1/2, 3/8, 1/4), so the crystal may distort at 0 K, and all of this is for the undistorted structure.", "The remaining notes are on the crystal's structure and ground state.", "Another structure of this formula, one from the Materials Project in space group R-3m, lies 20 meV per atom below the crystal."]}, "run_times": {"this_property": ["r²SCAN DFPT Γ-point phonons with their ground state (4 atoms, 4,840 k-points): 3.0 min on 16 vCPUs (AMD EPYC)."]}}